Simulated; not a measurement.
{"formula": "NpAm6O12", "space_group": "R-3", "property": "a calculation that gave no result", "of": {"calculation": "the phonons' Boltzmann equation", "settings": {"functional": "r2SCAN", "temperature": 300, "grain": 100}}, "method": {"name": "the phonons' Boltzmann equation, for the crystal as relaxed in r²SCAN", "program": "dft"}, "notes": ["The remaining notes are on the crystal's structure and ground state.", "Nearly all the compounds of Am from which the hull is built are copies of like elements' compounds, so a missing competing phase is likelier than usual.", "A partly filled 5f shell has several states in r²SCAN, and a calculation can end in one that is up to 0.1 eV per atom above the lowest, with another gap and another ranking of the magnetic orders. In our tests against measurement, r²SCAN bound trivalent americium too weakly, by about 0.8 eV for each Am atom, and tetravalent by 0.4. So it can make americium divalent where it really isn't.", "The ground state's moments on neptunium and americium are the spins alone, without the orbital moments that spin–orbit coupling brings. The real moments on neptunium and americium, and their order, may be quite different, or they may vanish.", "The ground state's two gaps alone don't show whether spin–orbit coupling has inverted the bands.", "r²SCAN can choose the wrong magnetic order, or give one to a crystal that really has none."], "structure": {"cell": {"a": 10.136, "c": 9.7}, "sites": [["Np", "3a", 0, 0, 0], ["Am", "18f", 0.0459, 0.256, 0.6505], ["O", "18f", 0.0316, 0.2247, 0.4], ["O", "18f", 0.0419, 0.1975, 0.8914]], "relaxed_in": "r²SCAN", "starting_structure": "a guess, made by putting other elements into another crystal's structure, with its cell estimated from like compounds, by learned potentials and a fit to DFT's volumes"}, "ground_state": {"method": "r²SCAN", "program": "dft", "energy_above_hull_meV_per_atom": 0, "magnetic_order": "ferromagnetic"}, "notes_on_the_results": {"notes": ["The conductivity isn't settled, since in 1 of the first 2 pairs of displaced supercells the electrons settled with other magnetic moments than the crystal's at rest.", "The remaining notes are on the crystal's structure and ground state.", "r²SCAN puts the filled 5f levels of neptunium and americium too high and the empty ones too low, so the real gap may be much wider than r²SCAN's, as it was by 1.5 to 2 eV in our tests of three dioxides."]}, "run_times": {"this_calculation": ["Drawing of randomly displaced supercells: 2 s on 4 vCPUs (AMD EPYC).", "r²SCAN single point, 2 runs (95 atoms, 12 k-points, spin-polarised): 33 to 42 min each on 16 vCPUs (Intel Xeon).", "r²SCAN single point, 2 runs (57 atoms, 3×3×3 k-mesh, spin-polarised): 24 to 46 min each on 32 vCPUs (Intel Xeon).", "r²SCAN single point, with its SCF unconverged (57 atoms, 3×3×3 k-mesh, spin-polarised): 28 min on 16 vCPUs (Intel Xeon).", "Together these used 65 vCPU-hours."]}}